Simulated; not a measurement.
{"film": "amorphous InGaZnO₄ of low density (5.53 g/cm³)", "defect": "one H in an oxygen vacancy", "method": "Plane-wave PAW DFT in VASP 6.6.1, with the potentials In_d, Ga_d_GW, Zn, O and H, at 450 eV, in a periodic amorphous cell of about 72 metal atoms, made self-consistent at the one k-point (¼, ¼, ¼). Each run begins with a rough one in PBEsol, which in a charged cell gives a BRMIX warning, as it starts from neutral atoms. Every run is a single point at a structure that r²SCAN relaxed in our DFT code, in a cell that a learned potential had quenched. A defect's structure is a minimum from a search about one site. It needn't be the lowest there, nor its charge the stable one. The cell has one defect for about 100 O, and a uniform background cancels any charge. Its O are matched to the perfect film's by the least movement, which also names any vacant site, and a distance from the defect is from the nearest of that site and its H. r²SCAN and LAK are meta-GGAs, and HSE06 is a screened hybrid. A hyperfine coupling, as ESR or ENDOR sees it, is between the cell's one unpaired electron and a nucleus, with the atoms at rest, scalar relativity and no spin–orbit coupling. It has an isotropic (Fermi contact) part and a dipolar one, and its principal values include both. The core's polarisation is included for O, and left out for the metals. The nuclear g-factors are 5.586 for ¹H, −0.758 for ¹⁷O, 1.231 for ¹¹⁵In, 1.344 for ⁶⁹Ga and 0.350 for ⁶⁷Zn, from PySCF's table. An atom's spin is that within its own sphere, so the atoms' spins add up to less than one, and H's small sphere holds only about 37% of a neutral H atom's. The spread is the share of the atoms over which the spin lies, by the participation ratio of their spins' sizes. The pattern's standard deviation is that in field of all the ESR lines together, resolved splittings included, from the couplings of all the cell's In, Ga and H, taken as those isotopes, over all directions, at a g of 2 and in a much greater field. It isn't one line's width, and where one nucleus gives most of it, ESR may see separate lines. In, Ga and Zn count as bonded to O within 2.65, 2.35 and 2.5 Å, and to H within 2.45, 2.2 and 2.25, and H to O within 1.3.", "film's_making": "The film is modelled by 8 cubic, periodic and stoichiometric cells of 168 atoms, with no surface and no hydrogen of their own. A learned potential cooled each from a melt, at 10 K/ps from 1,900 to 700 K, in a swollen box that it then released, which left it less dense, with wider voids. r²SCAN relaxed the cells to zero pressure, though a cube keeps a shear stress of about 1 GPa, and aged them: it put a vacancy (neutral, and +2) or a proton at each O, or a hydride beside each metal atom, relaxed, undid that and relaxed again, and kept any form that was over 0.04 eV lower with no O–O or metal–metal bond. A wider search can still find lower ones. A sputtered or ALD film isn't made so, and its structure may differ.", "known_errors": "Such a form is almost never the stable one, and many sites have none. Of about 2,100, 99% lay over the mean of the two neighbouring charges in HSE06, and a neutral H atom by 1.7 to 3.2 eV. In eight small radicals in r²SCAN, each element's largest principal values were on average within 3% of those of PySCF with all electrons. In another, whose spin lies in a p orbital of O, r²SCAN's isotropic part there was 50% too large, and HSE06's 4%. At a Zn with spin in its d shell, the core's term that is left out can exceed the isotropic coupling. In six defects' cells in r²SCAN, four k-points moved the largest isotropic coupling by at most 3%, though in three the gap closed, so a larger cell, which wasn't tried, might not hold the electron so. LAK's and HSE06's values are at r²SCAN's structure, and would differ at their own. No second code has repeated a film.", "lab_check": "Against the largest principal values at ten nuclei, of interstitial Zn in ZnSe, H in CaF₂, muonium in MgO and the radicals ZnH, GaO and InO, HSE06's median miss was 5%, with eight within 30%, which passes our bars of 15% and three quarters. r²SCAN's was 5%, and LAK's 6%. But the only Ga and In among them, in GaO and InO, were 46 and 68% too small in HSE06, 30 and 44% in r²SCAN, and 10 and 12% in LAK. We found no measured coupling of a vacancy, or in a film.", "series": "Hyperfine couplings: single H atoms in oxygen vacancies in amorphous InGaZnO₄ of low density (5.53 g/cm³)", "cell": {"name": "cell 7, site 136, from a later search", "atoms_with_no_defect": "In24 Ga24 Zn24 O96", "side_Å": 13.14, "film's_density_g/cm³": 5.53}, "charge": "0", "hydrogen_is": "H on metal", "metals_about_the_vacant_site_in_the_perfect_film": "InGaZn", "atoms_within_4_Å_of_the_defect_or_described_below,_by_their_numbers_in_this_cell,_xyz_in_Å": "the vacant site: -0.46 -0.08 -0.33; H 167: 0.00 0.00 0.00; Ga 31: 0.64 0.81 -1.29; Zn 57: -0.04 0.89 1.59; O 156: -0.27 2.43 -1.02; In 4: -2.75 -0.71 -1.48; O 109: 0.25 0.06 -2.92; O 152: 2.41 0.86 -0.98; O 162: 1.81 0.30 2.17; O 154: -1.54 0.04 2.40; O 130: -0.99 -2.93 0.34; Zn 62: -1.58 -1.96 1.93; Zn 54: 3.09 0.14 0.67; O 99: -3.36 1.22 -0.73; O 83: -3.25 -1.44 0.58; O 102: 0.74 2.71 1.77; Zn 67: -2.21 2.77 -1.26; In 16: 0.57 -3.37 -0.88; Ga 32: 0.72 3.56 0.03; O 108: 0.21 -2.29 2.91; In 6: -3.59 0.41 1.63; O 128: 1.68 -2.52 -2.34; Ga 38: 1.46 -1.03 3.46; Ga 41: 0.96 -1.48 -3.71; In 21: -3.08 -0.32 -5.55; In 5: -1.91 -3.25 -3.76; O 131: -2.96 -1.40 -3.79", "electrons": "one more than O²⁻, OH⁻, H⁻ and H₂ need", "energy_over_the_mean_of_the_two_neighbouring_charges'_forms_in_HSE06_in_dft,_which_is_positive_if_this_form_is_never_the_stable_one_eV": 0.4, "spin's_spread": {"r²SCAN": 0.027, "LAK": 0.026, "HSE06": 0.022}, "atom_with_the_most_spin_in_its_sphere": {"r²SCAN": "In 4", "LAK": "In 4", "HSE06": "In 4"}, "nuclei,_which_are_any_H_and_the_atoms_with_the_most_spin_or_contact_density": [{"nucleus": "¹H of atom 167", "neighbours_(and_how_many_O_each_metal_has)": "Ga at 1.66 Å (3 O), Zn at 1.83 Å (3 O); nearest O at 2.65 and 2.75 Å", "spin_in_s,_p_and_d": {"r²SCAN": "0.006 0.000 0.000", "LAK": "0.006 0.000 0.000", "HSE06": "0.005 0.000 0.000"}, "isotropic_coupling_MHz": {"r²SCAN": 22.8, "LAK": 25.3, "HSE06": 18.3}, "principal_values_MHz": {"r²SCAN": [20.2, 20.6, 27.5], "LAK": [22.7, 23.1, 30.0], "HSE06": [15.6, 15.9, 23.5]}}, {"nucleus": "¹¹⁵In of atom 4", "neighbours": "O at 2.12, 2.16, 2.24 and 2.42 Å; nearest metal Zn at 3.14 Å", "from_the_defect_Å": 2.63, "in_the_perfect_film": "O at 2.07, 2.11, 2.13, 2.19 and 2.24 Å; nearest metal In at 3.20 Å", "moved_from_there_Å": 0.76, "spin_in_s,_p_and_d": {"r²SCAN": "0.199 0.091 -0.006", "LAK": "0.213 0.095 -0.011", "HSE06": "0.232 0.087 -0.002"}, "isotropic_coupling_MHz": {"r²SCAN": 6338, "LAK": 6772, "HSE06": 6658}, "principal_values_MHz": {"r²SCAN": [6249, 6257, 6508], "LAK": [6674, 6684, 6957], "HSE06": [6564, 6573, 6836]}}, {"nucleus": "¹⁷O of atom 131", "neighbours_(and_how_many_O_each_metal_has)": "Zn at 2.03 Å (4 O), In at 2.07 Å (5 O), In at 2.12 Å (5 O), In at 2.42 Å (4 O)", "from_the_defect_Å": 4.47, "in_the_perfect_film": "Zn at 1.96 Å (4 O), In at 2.01 Å (5 O), In at 2.07 Å (5 O)", "moved_from_there_Å": 0.5, "spin_in_s,_p_and_d": {"r²SCAN": "0.010 0.056 0.000", "LAK": "0.010 0.063 0.000", "HSE06": "0.011 0.054 0.000"}, "isotropic_coupling_MHz": {"r²SCAN": -94, "LAK": -96, "HSE06": -99}, "principal_values_MHz": {"r²SCAN": [-82, -83, -116], "LAK": [-85, -85, -118], "HSE06": [-88, -89, -122]}}, {"nucleus": "¹⁷O of atom 83", "neighbours_(and_how_many_O_each_metal_has)": "In at 2.16 Å (6 O), Zn at 2.21 Å (5 O), In at 2.24 Å (4 O), In at 2.25 Å (6 O)", "from_the_defect_Å": 3.24, "in_the_perfect_film": "Zn at 1.96 Å (4 O), In at 2.13 Å (6 O), In at 2.19 Å (5 O), In at 2.25 Å (6 O)", "moved_from_there_Å": 0.45, "spin_in_s,_p_and_d": {"r²SCAN": "0.006 0.060 0.000", "LAK": "0.006 0.063 0.000", "HSE06": "0.006 0.062 0.000"}, "isotropic_coupling_MHz": {"r²SCAN": -49.3, "LAK": -50.6, "HSE06": -51.2}, "principal_values_MHz": {"r²SCAN": [-37.5, -37.7, -72.6], "LAK": [-39.1, -39.6, -73.0], "HSE06": [-38.7, -38.8, -76.0]}}, {"nucleus": "¹¹⁵In of atom 21", "neighbours": "O at 2.07, 2.09, 2.16, 2.17 and 2.21 Å; nearest metal Ga at 3.00 Å", "from_the_defect_Å": 5.84, "in_the_perfect_film": "O at 2.01, 2.12, 2.13, 2.14 and 2.21 Å; nearest metal Ga at 3.01 Å", "moved_from_there_Å": 0.13, "spin_in_s,_p_and_d": {"r²SCAN": "0.006 0.003 0.001", "LAK": "0.005 0.003 0.001", "HSE06": "0.006 0.003 0.001"}, "isotropic_coupling_MHz": {"r²SCAN": 187, "LAK": 150, "HSE06": 172}, "principal_values_MHz": {"r²SCAN": [183, 183, 195], "LAK": [145, 146, 158], "HSE06": [168, 168, 181]}}, {"nucleus": "¹¹⁵In of atom 6", "neighbours": "O at 2.09, 2.13, 2.16, 2.23, 2.26 and 2.51 Å; nearest metal Ga at 3.12 Å", "from_the_defect_Å": 3.73, "in_the_perfect_film": "O at 2.06, 2.10, 2.13, 2.22, 2.35 and 2.42 Å; nearest metal Ga at 3.06 Å", "moved_from_there_Å": 0.17, "spin_in_s,_p_and_d": {"r²SCAN": "0.002 0.000 0.000", "LAK": "0.001 0.000 0.000", "HSE06": "0.002 0.000 0.000"}, "isotropic_coupling_MHz": {"r²SCAN": 54.9, "LAK": 38.1, "HSE06": 51.3}, "principal_values_MHz": {"r²SCAN": [54.1, 54.4, 56.3], "LAK": [37.3, 37.7, 39.4], "HSE06": [50.5, 50.7, 52.8]}}, {"nucleus": "¹¹⁵In of atom 5", "neighbours": "O at 2.08, 2.11, 2.12, 2.12 and 2.15 Å; nearest metal Zn at 3.05 Å", "from_the_defect_Å": 4.89, "in_the_perfect_film": "O at 2.07, 2.07, 2.07, 2.14 and 2.21 Å; nearest metal Zn at 3.08 Å", "moved_from_there_Å": 0.56, "spin_in_s,_p_and_d": {"r²SCAN": "0.001 -0.001 0.001", "LAK": "0.001 -0.002 0.001", "HSE06": "0.002 0.000 0.001"}, "isotropic_coupling_MHz": {"r²SCAN": 45.7, "LAK": 19.9, "HSE06": 46.9}, "principal_values_MHz": {"r²SCAN": [44.3, 44.8, 48.0], "LAK": [18.7, 19.4, 21.8], "HSE06": [45.0, 45.5, 50.1]}}], "ESR_pattern's_standard_deviation_mT": {"whole": {"r²SCAN": 650.9, "LAK": 695.2, "HSE06": 683.6}, "without_the_nucleus_that_adds_most": {"r²SCAN": 22.6, "LAK": 17.2, "HSE06": 20.4}}, "run_times": ["r²SCAN single point with spin, and hyperfine couplings, in VASP (168 atoms): 3,066 s on 16 vCPUs (AMD EPYC).", "LAK single point with spin, and hyperfine couplings, in VASP (168 atoms): 1,929 s on 16 vCPUs (AMD EPYC).", "HSE06 single point with spin, and hyperfine couplings, in VASP (168 atoms): 3,580 s on 32 vCPUs (AMD EPYC)."]}